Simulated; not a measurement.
{"formula": "TaRh2", "space_group": "I4_1/amd", "property": "relaxed structure and formation energy", "method": {"name": "r²SCAN", "program": "dft", "known_error": "On alloys and other crystals with few anions or none in our tests, it missed measured formation enthalpies by 0.05 eV per atom and volumes by 1.5% on average. Its competing phases and elements may have used any of our builds. Put on one zero, their energies agreed within 0.13 meV per atom in nine of ten, but about one magnetic run in fifty ended in another state."}, "notes": ["A learned potential took the relaxation's first steps, and DFT finished it. No distortion of lower symmetry was looked for, except any that an order of spins or orbitals brings, so the crystal may be unstable against one.", "The values with spin–orbit coupling rest on a further run, with no atom moved. All the others leave it out.", "The hull is built from a list of measured and predicted phases of these elements, in the same method. Most of those were relaxed by a learned potential and then loosely by DFT, which in a few left the potential's cell as it was.", "In our tests the cohesive energies of 22 transition metals missed by 0.4 eV per atom on average, and a compound carries its elements' errors in proportion.", "The states at the Fermi level are averaged over about 0.1 eV.", "A label such as Rh1 counts that element's sites, in the structure's order.", "The formation energy is relative to bcc Ta and fcc Rh."], "structure": {"origin_choice": 2, "cell": {"a": 3.854, "c": 24.055}, "sites": [["Ta", "8e", 0, 0.25, 0.298], ["Rh", "8e", 0, 0.25, 0.1256], ["Rh", "8e", 0, 0.25, 0.7918]], "relaxed_in": "r²SCAN", "before_relaxation": {"source": "a calculated one from the Alexandria database", "space_group": "I4_1/amd", "origin_choice": 2, "cell": {"a": 3.887, "c": 24.25}, "sites": [["Ta", "8e", 0, 0.25, 0.2979], ["Rh", "8e", 0, 0.25, 0.1257], ["Rh", "8e", 0, 0.25, 0.7916]]}}, "values": {"formation_energy_eV_per_atom": -0.633, "energy_above_hull_meV_per_atom": 0, "cohesive_energy_eV_per_atom": 6.91, "band_gap_eV": 0.0, "states_at_fermi_level_per_eV_per_atom": 0.47, "unenhanced_sommerfeld_coefficient_mJ_per_K2_per_mol_of_atoms": 1.1, "density_g_per_cm3": 14.38, "volume_Å3_per_atom": 14.89, "magnetic_order": "none", "formation_energy_with_spin_orbit_eV_per_atom": -0.636, "band_gap_with_spin_orbit_eV": 0.0, "states_at_fermi_level_with_spin_orbit_per_eV_per_atom": 0.46, "dimensions_of_bonding": 3, "is_polar": false, "nearest_neighbours_Å": {"Ta–Rh": 2.66}, "neighbours": {"Ta": "10 Rh at 2.66 to 2.90 Å and 2 Ta at 3.01 Å [cuboctahedron]", "Rh1": "4 Ta (2 at 2.66 and 2 at 2.68 Å) and 8 Rh (4 at 2.73, 2 at 2.77 and 2 at 2.79 Å) [cuboctahedron]", "Rh2": "6 Ta (4 at 2.73 and 2 at 2.90 Å) and 6 Rh (2 at 2.77 and 4 at 2.79 Å) [cuboctahedron]"}, "lowest_mixture_of_other_formulas": [{"formula": "TaRh3", "space_group": "Pm-3m", "share_of_atoms": 0.833, "formation_energy_eV_per_atom": -0.649, "structure_is_from": "the Materials Project"}, {"formula": "Ta3Rh", "space_group": "Pm-3n", "share_of_atoms": 0.167, "formation_energy_eV_per_atom": -0.364, "structure_is_by_analogy": true}], "energy_above_that_mixture_meV_per_atom": -31}, "notes_on_the_results": {"notes": ["Another structure of this formula, one from the Materials Project in space group Pnma, lies 15 meV per atom above the crystal.", "The relaxed crystal is itself among the listed phases, one from our own calculations.", "No lower state came from starting with parallel spins."]}, "run_times": {"relaxation_and_ground_state": ["The learned potential PET-MAD, first guess at the structure, which DFT may not use (12 atoms): 11 s on 4 vCPUs (AMD EPYC).", "r²SCAN single point, 5 runs (12 atoms): from 5 s (243 k-points, light settings) to 28 s (484 k-points) on 4 vCPUs, summing to 58 s.", "r²SCAN relaxation, 2 runs (12 atoms): 7 s (200 k-points, 5 steps) and 13 s (484 k-points, 3 steps) on 16 vCPUs.", "r²SCAN single point with band energies (12 atoms, 256 k-points, bands at 119 k-points): 18 s on 16 vCPUs (Intel Xeon).", "r²SCAN single point with density of states (12 atoms, 144 k-points, 1,152-point k-mesh for the density of states): 12 s on 16 vCPUs (Intel Xeon).", "r²SCAN+SOC single point with density of states (12 atoms, 144 k-points, 1,152-point k-mesh for the density of states): 36 s on 16 vCPUs (Intel Xeon).", "Together these used 28 vCPU-minutes."]}}